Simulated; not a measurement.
{"material": "amorphous Sc₀.₆La₀.₄O₁.₅ on GaN", "family": "amorphous insulators on GaN and silicon carbide", "design": {"channel": "GaN", "host": "Sc", "guest": "La", "share": 0.4, "nitrogen": 0}, "what": "one cell of amorphous Sc₀.₆La₀.₄O₁.₅", "formula": "La16Sc24O60", "method": "Quenched from the melt with the learned potential PET-MAD, which also gave the vibrations, and relaxed with its cell in r²SCAN (our DFT code). The gap with vibrations is from one snapshot, so its difference from the gap at rest is noisy. A gap is at Γ. It passes over one filled level for every 20 anions, and up to as many empty ones that are spread over fewer than ten atoms. The optical permittivity is from r²SCAN in VASP.", "check_against_measurements": {"summary": "Barriers for holes were compared with 18 photoemission values from three groups, mostly of simple oxides on GaN. A change of insulator within one group's values was 0.63 eV off, against 1.03 eV for predicting no change, but among the metal oxides alone it was hardly better than predicting no change. Barriers for electrons failed the same check (1.6 eV off, no better than no change), and oxynitrides, the interface's own dipole and the other properties are unchecked.", "properties": {"barrier for holes": {"bar": "missed, with an error in a change of 0.63 eV, where 0.5 was allowed and predicting no change gives 1.03", "least_change_taken_as_resolved": "0.65 eV"}}, "failed": {"barrier for electrons": "an error in a change of 1.63 eV, against a bar of 0.50 and 1.60 for predicting no change"}}, "known_limit": "Against 12 measured cases on GaN and SiC, ten of this method's conduction edges were within about 0.8 eV, as often high as low. MgO's was about 3 eV too low, and that of an oxide of Al and Ti 1.5 eV too high. So a change in the barrier for electrons between insulators was no better than predicting none.", "caveats": ["By our own rule, a cell is partly crystallised if its cations' strongest Bragg peak is over half a perfect crystal's. Glassy ones have 0.15 to 0.4 of it, and some lie between.", "The hybrid's gaps of these glasses can miss those of real films by about 2 eV either way. Silica's is 9.9 eV against a measured 8.9 (Afanas'ev and Stesmans, 2000), and MgO's barriers on GaN are 2.3 eV for holes and 0.1 for electrons, against a measured 1.2 and 2.8 (Supardan and colleagues, 2019)."], "quench_ps": 13.8, "partly_crystallised": false, "density_g_cm3": 4.802, "optical_permittivity_zz": 4.124, "gap_ev": {"r2scan": 4.236, "hse06": 5.261, "dielectric_dependent_pbe0": 5.942, "dielectric_dependent_pbe0_with_vibrations": 5.715}, "cations": {"La": {"anions_around": 7.188, "median_bond_angstrom": 2.502}, "Sc": {"anions_around": 5.542, "median_bond_angstrom": 2.087}}, "largest_force_left_ev_angstrom": 0.037, "structure_from_learned_potential": {"lattice_angstrom": [[11.381, 0.0, 0.0], [0.0, 11.381, 0.0], [0.0, 0.0, 11.381]], "sites_fractional": [["La", 0.3073, 0.6848, 0.7733], ["La", 0.9533, 0.7727, 0.8752], ["La", 0.9607, 0.3014, 0.0719], ["Sc", 0.0233, 0.9945, 0.1151], ["Sc", 0.8139, 0.7809, 0.597], ["O", 0.7535, 0.7441, 0.7682], ["O", 0.9061, 0.5533, 0.6521], ["La", 0.7296, 0.1107, 0.2056], ["O", 0.8977, 0.3337, 0.8228], ["O", 0.007, 0.4838, 0.41], ["O", 0.0383, 0.1476, 0.2008], ["O", 0.2606, 0.5843, 0.1584], ["O", 0.6429, 0.562, 0.1731], ["La", 0.4777, 0.1848, 0.7437], ["O", 0.1577, 0.6892, 0.3768], ["O", 0.875, 0.9278, 0.7336], ["O", 0.0735, 0.159, 0.9287], ["O", 0.4236, 0.3692, 0.4445], ["Sc", 0.7311, 0.0058, 0.7926], ["O", 0.7592, 0.2434, 0.0385], ["Sc", 0.7185, 0.3132, 0.8918], ["O", 0.4872, 0.8528, 0.4508], ["La", 0.9757, 0.6171, 0.2448], ["O", 0.0881, 0.4405, 0.9724], ["Sc", 0.0107, 0.4882, 0.8205], ["O", 0.5161, 0.6248, 0.7504], ["Sc", 0.8166, 0.2848, 0.665], ["Sc", 0.4911, 0.2251, 0.3778], ["O", 0.426, 0.3886, 0.7067], ["O", 0.4612, 0.1202, 0.5468], ["O", 0.3218, 0.2779, 0.0738], ["O", 0.2617, 0.8935, 0.3584], ["O", 0.9549, 0.1711, 0.6398], ["Sc", 0.735, 0.8477, 0.0739], ["O", 0.2206, 0.0197, 0.1144], ["Sc", 0.7081, 0.4049, 0.2408], ["Sc", 0.587, 0.9757, 0.523], ["Sc", 0.4849, 0.9469, 0.9883], ["O", 0.5383, 0.2994, 0.9112], ["O", 0.7043, 0.1757, 0.7628], ["Sc", 0.7518, 0.5641, 0.7493], ["O", 0.7052, 0.6337, 0.5688], ["O", 0.6794, 0.4082, 0.6909], ["O", 0.8397, 0.3346, 0.5062], ["O", 0.3754, 0.5254, 0.9515], ["La", 0.5297, 0.5027, 0.552], ["La", 0.6507, 0.713, 0.3641], ["Sc", 0.3321, 0.7522, 0.4485], ["O", 0.0985, 0.8677, 0.9863], ["O", 0.8588, 0.4783, 0.143], ["Sc", 0.4846, 0.2233, 0.0599], ["O", 0.8517, 0.9854, 0.0817], ["O", 0.4345, 0.6286, 0.3632], ["La", 0.0865, 0.6229, 0.5683], ["O", 0.5372, 0.0648, 0.1159], ["O", 0.7322, 0.881, 0.4894], ["O", 0.1142, 0.3926, 0.7112], ["O", 0.2632, 0.7752, 0.6052], ["O", 0.0334, 0.8595, 0.2337], ["Sc", 0.2198, 0.1833, 0.1887], ["Sc", 0.5027, 0.4667, 0.8465], ["Sc", 0.2643, 0.3655, 0.6257], ["O", 0.4053, 0.8352, 0.1129], ["O", 0.5996, 0.9453, 0.7004], ["O", 0.4142, 0.8335, 0.8635], ["O", 0.6775, 0.4775, 0.3956], ["La", 0.9951, 0.2653, 0.4029], ["Sc", 0.7609, 0.5839, 0.0317], ["Sc", 0.9907, 0.9958, 0.6182], ["Sc", 0.2374, 0.4389, 0.0549], ["O", 0.8529, 0.6654, 0.3835], ["O", 0.1308, 0.0155, 0.7089], ["O", 0.5696, 0.2864, 0.2192], ["O", 0.8771, 0.5823, 0.8876], ["O", 0.2621, 0.2009, 0.7132], ["O", 0.1523, 0.3597, 0.2073], ["O", 0.6524, 0.9328, 0.9308], ["O", 0.8624, 0.7263, 0.0758], ["O", 0.6422, 0.8554, 0.2172], ["La", 0.446, 0.9632, 0.2725], ["La", 0.2545, 0.0889, 0.5255], ["La", 0.4728, 0.635, 0.1102], ["Sc", 0.0732, 0.2226, 0.7625], ["O", 0.065, 0.0341, 0.4563], ["O", 0.8325, 0.273, 0.2668], ["O", 0.6709, 0.4874, 0.9099], ["O", 0.4162, 0.0889, 0.9165], ["O", 0.6009, 0.0791, 0.3691], ["O", 0.3449, 0.1499, 0.3141], ["La", 0.2112, 0.7946, 0.1496], ["La", 0.2647, 0.4736, 0.3533], ["O", 0.1914, 0.2829, 0.4834], ["La", 0.2186, 0.0233, 0.8948], ["Sc", 0.587, 0.7789, 0.8184], ["Sc", 0.0848, 0.8675, 0.3987], ["Sc", 0.8307, 0.5104, 0.4865], ["O", 0.0994, 0.6505, 0.79], ["O", 0.99, 0.8173, 0.5499], ["O", 0.2773, 0.5351, 0.56], ["O", 0.6244, 0.7163, 0.9878]]}, "structure_after_r2scan": {"lattice_angstrom": [[11.242, -0.065, 0.111], [-0.065, 11.459, 0.285], [0.111, 0.285, 11.448]], "sites_fractional": [["La", 0.308, 0.6865, 0.7868], ["La", 0.9588, 0.7687, 0.8714], ["La", 0.9535, 0.3034, 0.0784], ["Sc", 0.0286, 0.0082, 0.0857], ["Sc", 0.7941, 0.8069, 0.6097], ["O", 0.7598, 0.7348, 0.7781], ["O", 0.8998, 0.5061, 0.6574], ["La", 0.7328, 0.099, 0.2085], ["O", 0.9005, 0.3234, 0.8409], ["O", 0.0125, 0.4835, 0.4077], ["O", 0.0409, 0.1447, 0.1871], ["O", 0.242, 0.5859, 0.1603], ["O", 0.6381, 0.5488, 0.1699], ["La", 0.4815, 0.2093, 0.7324], ["O", 0.149, 0.7049, 0.3761], ["O", 0.878, 0.9298, 0.7422], ["O", 0.069, 0.1317, 0.9315], ["O", 0.4263, 0.3523, 0.481], ["Sc", 0.7349, 0.0134, 0.7908], ["O", 0.7233, 0.2542, 0.0522], ["Sc", 0.7125, 0.3138, 0.8924], ["O", 0.4846, 0.8489, 0.4456], ["La", 0.9883, 0.6115, 0.2365], ["O", 0.0942, 0.4265, 0.9692], ["Sc", 0.0108, 0.4838, 0.823], ["O", 0.5193, 0.6312, 0.7532], ["Sc", 0.8246, 0.3029, 0.6672], ["Sc", 0.491, 0.222, 0.3909], ["O", 0.4073, 0.4086, 0.7176], ["O", 0.4636, 0.1064, 0.5544], ["O", 0.3376, 0.2919, 0.0872], ["O", 0.2545, 0.9068, 0.3713], ["O", 0.9581, 0.1706, 0.6554], ["Sc", 0.7425, 0.8493, 0.0673], ["O", 0.2398, 0.0239, 0.1068], ["Sc", 0.7107, 0.4054, 0.2529], ["Sc", 0.5829, 0.9686, 0.5184], ["Sc", 0.4855, 0.9552, 0.9871], ["O", 0.5312, 0.3034, 0.9093], ["O", 0.7046, 0.1821, 0.7627], ["Sc", 0.7528, 0.5623, 0.7482], ["O", 0.721, 0.643, 0.571], ["O", 0.6686, 0.4071, 0.6968], ["O", 0.8337, 0.3312, 0.502], ["O", 0.3755, 0.5347, 0.9598], ["La", 0.5231, 0.5101, 0.5528], ["La", 0.6596, 0.7239, 0.3623], ["Sc", 0.3256, 0.7496, 0.4421], ["O", 0.1088, 0.8649, 0.9775], ["O", 0.8611, 0.4768, 0.1466], ["Sc", 0.5114, 0.2474, 0.079], ["O", 0.8519, 0.9937, 0.0679], ["O", 0.4306, 0.6285, 0.3565], ["La", 0.0829, 0.6235, 0.567], ["O", 0.5333, 0.0775, 0.1085], ["O", 0.7315, 0.8852, 0.4691], ["O", 0.1113, 0.3916, 0.713], ["O", 0.2713, 0.7459, 0.604], ["O", 0.0353, 0.877, 0.2243], ["Sc", 0.2253, 0.1815, 0.1832], ["Sc", 0.4986, 0.4726, 0.8518], ["Sc", 0.2581, 0.3623, 0.6234], ["O", 0.4134, 0.8375, 0.1219], ["O", 0.6357, 0.9196, 0.6868], ["O", 0.4156, 0.8311, 0.873], ["O", 0.6744, 0.4827, 0.4044], ["La", 0.9939, 0.26, 0.4015], ["Sc", 0.7595, 0.5827, 0.0315], ["Sc", 0.9958, 0.995, 0.6215], ["Sc", 0.2378, 0.4409, 0.0602], ["O", 0.8536, 0.6562, 0.3638], ["O", 0.149, 0.9776, 0.6895], ["O", 0.5666, 0.2959, 0.2405], ["O", 0.8804, 0.576, 0.8888], ["O", 0.2511, 0.1953, 0.7156], ["O", 0.1438, 0.3544, 0.2077], ["O", 0.652, 0.9322, 0.9258], ["O", 0.8672, 0.7248, 0.0679], ["O", 0.6544, 0.8698, 0.2117], ["La", 0.4389, 0.9707, 0.2703], ["La", 0.2527, 0.0873, 0.5244], ["La", 0.4695, 0.6374, 0.1201], ["Sc", 0.0619, 0.23, 0.7793], ["O", 0.0545, 0.0432, 0.4553], ["O", 0.8333, 0.2648, 0.2659], ["O", 0.6714, 0.4879, 0.9093], ["O", 0.4262, 0.0763, 0.8782], ["O", 0.5958, 0.0772, 0.3674], ["O", 0.3439, 0.1551, 0.3189], ["La", 0.2097, 0.8067, 0.1486], ["La", 0.26, 0.4609, 0.3531], ["O", 0.1876, 0.283, 0.4802], ["La", 0.2302, 0.0181, 0.8693], ["Sc", 0.5919, 0.7781, 0.8263], ["Sc", 0.0718, 0.8777, 0.3919], ["Sc", 0.8326, 0.5125, 0.4835], ["O", 0.0973, 0.6448, 0.7827], ["O", 0.9754, 0.8203, 0.5522], ["O", 0.2615, 0.5242, 0.5378], ["O", 0.6287, 0.7158, 0.9954]]}, "run_times": ["r²SCAN and HSE06 on the channel's crystal in our DFT code (4 atoms): 11 s on 16 vCPUs (Intel Xeon).", "melt, quench and vibrations of the glass with PET-MAD, 6 runs (100 atoms): 1,692 to 2,012 s each on 4 vCPUs (AMD EPYC).", "r²SCAN relaxation of the glass in our DFT code, 6 runs (100 atoms): 200 to 399 s each on 16 vCPUs (AMD EPYC, Intel Xeon).", "levels of the glass in our DFT code, once with HSE06 and twice with dielectric-dependent PBE0, 6 runs (100 atoms): 235 to 506 s each on 16 vCPUs (AMD EPYC, Intel Xeon).", "melt and quench of the insulator on the channel with PET-MAD, 10 runs (282 atoms): 1,252 to 2,584 s each on 16 vCPUs (AMD EPYC).", "r²SCAN relaxation of the stack in our DFT code, 10 runs (372 atoms): 445 to 986 s each on 16 vCPUs (Intel Xeon)."]}